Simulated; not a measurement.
{"subject": "InSb with N on 1.56% of the Sb sites (2.3×10²⁰ cm⁻³)", "series": ["Dopants on 1.56% of the Sb sites of InSb (2.3×10²⁰ cm⁻³)", "N on Sb in InSb"], "host": {"name": "InSb", "space_group": "F-43m", "conventional_vectors_ang": {"a": [6.521, 0.0, 0.0], "b": [0.0, 6.521, 0.0], "c": [0.0, 0.0, 6.521]}, "about": "Its lattice was relaxed beforehand in our DFT code, with r²SCAN+rVV10.", "conduction_edge_at": "Γ", "valence_edge_at": "Γ"}, "cell": {"about": "One neutral dopant in a periodic cell with the undoped lattice, so the dopants form an ordered array, all of them substitutional, with no pairs, clusters or compensating defects. It doesn't show whether so much can be dissolved, or how much of it would be active in a real sample. In particular, one neutral dopant can't form a negative DX centre by taking another's electron.", "formula": "In64Sb63N", "nearest_dopants_apart_ang": 18.4, "vectors_ang": [[0.0, 13.041, 13.041], [13.041, 0.0, 13.041], [13.041, 13.041, 0.0]]}, "structure": {"method": "r²SCAN in VASP 6.6.1 (our patched build), on a k-mesh of 3×3×3, through Γ, with our own optimiser. PBEsol first relaxed 6 starts with no symmetry in a cell of 64 atoms: the dopant on its site, with its neighbours moved out or in, with a bond broken in either of two ways, and shaken. r²SCAN then relaxed the lowest few there, each with the symmetry that it nearly had, and the best once more with no symmetry and a bond stretched. The lowest, and up to three others that might be lower at this concentration, were then relaxed in this cell. A form with less symmetry is taken only if it's lower by about 0.03 eV. In r²SCAN, a dopant whose valence differs from the replaced atom's began with a moment, and unless one is given lost it, or was lower without it. A hybrid's own relaxation, which wasn't run, might trap a carrier that this leaves free.", "site": "Sb site, beside 4 In", "point_group": "-43m", "keeps_the_site's_symmetry": true, "dopant's_move_ang": 0.0, "bonds_ang": ["In 2.279", "In 2.279", "In 2.279", "In 2.279"], "the_replaced_atom's_bonds_ang": ["In 2.824", "In 2.824", "In 2.824", "In 2.824"], "atoms_near_the_dopant_ang": ["N 0.000 0.000 0.000", "In 1.316 1.316 -1.316", "In -1.316 -1.316 -1.316", "In 1.316 -1.316 1.316", "In -1.316 1.316 1.316"]}, "lattice_strain": {"method": "r²SCAN in VASP 6.6.1 (our patched build): the doped cell's stress, less the undoped cell's and corrected for the plane waves' cutoff and the forces left on its atoms, over the host's stiffness. This is the strain that would free the cell, to first order, averaged over the dopant's orientations. It includes the free carriers' own effect. The bands below are at the undoped lattice, and the gap's further change is the undoped host's under this strain, in r²SCAN.", "known_error": "Against measured lattices, for 17 dopants in Si, Ge, diamond, GaAs, GaSb and two oxides, the median error in the strain over the dopants' density was 0.25 Å³, or 9%, with every sign right, which passed our check. In those oxides, Nb's in SrTiO₃ was 1% too large, and Sn's in In₂O₃ 37% too small. It has no layered host.", "mean_linear_strain_percent": -0.373, "linear_strain_over_the_dopants'_density_ang3": -16.54, "gap's_further_change_eV": 0.068}, "bands": {"method": "Each method is a self-consistent run in VASP 6.6.1 (our patched build) on the structure above, with a Gaussian smearing of 0.08 eV and no spin–orbit coupling. Our own script unfolds its orbitals by projecting them on the host's Bloch states. A doped cell's band edge is where most of the weight of the host's edge state has gone, so the dopant's own states may lie in the gap beyond it. Where the dopant splits degenerate states, an edge or valley is the mean of those that fold onto one k-point of the cell. Changes are from the same cell with no dopant, and an edge's own shift is against the mean potential at the cores of the host's atoms beyond the dopant's neighbours. A share on an atom is that of the weight within all the atoms' spheres. Carriers count as free where over half of their orbital (or 35%, if that gives a whole number of them) lies on the host's few states nearest the edge, or nearly all on its nearest dozen, and the edge itself holds some. Two filled orbitals that share one such state evenly count as one. The plane waves reach 430 eV, with the PAW files In_d_GW, N_GW and Sb_GW.", "known_error": "For 11 isovalent dopants in tetrahedral hosts and In₂O₃, HSE06's change of gap, with the lattice free, always had the measured sign, and a median error of 0.02 eV, or 18% (15 to 34% in the meta-GGAs). It missed our check on the differences between one host's dopants. In our tests on F in ZnO and Al in Si, a cutoff of 620 eV with finer grids moved the meta-GGAs' change of gap, Fermi level and mass by at most 1%. For Al in 54 atoms of Si, a finer k-mesh moved HSE06's by 3%, 1% and under 1%. The array's shape matters. For 147 dopants in two shapes of cell, scaled to one concentration, r²SCAN's change of gap differed by a median of 0.012 eV (28% of it), and for one in ten by over 0.04 eV, or more than its own size. ", "r²SCAN, a meta-GGA": {"k_mesh": "3×3×3, through Γ", "spin": "It was run without spin.", "outcome": "It adds no carriers of its own, but the cell has no gap, and so is a semimetal.", "gap_change_eV": -0.377, "conduction_edge": {"shift_eV": -0.395, "weight_kept_percent": 58, "on_the_dopant_percent": 3.1, "split_between": [{"shift_eV": -0.395, "weight_percent": 58}, {"shift_eV": 0.374, "weight_percent": 37}]}, "valence_edge": {"shift_eV": -0.018, "weight_kept_percent": 96, "on_the_dopant_percent": 0.5}, "gap_between_the_cell's_filled_and_empty_bands_at_the_k_points_run_eV": 0.0, "conduction_band_at_the_level_that_one_electron_for_each_dopant_would_reach": {"slope_over_the_undoped_band's": 0.95, "at_each_pair_of_k_points": [0.95, 0.95, 0.96], "with_only_the_seven_nearest_put_down_to_the_array": 0.95, "with_the_array's_own_slowing": 1.07, "weight_kept_percent": 87, "on_the_dopant_percent": 0.6, "mostly_in_its_shell": "p", "on_the_replaced_atom_when_undoped_percent": 0.7}, "notes": ["The conduction edge has fallen below the valence edge, so the gap is inverted."]}, "TASK, a meta-GGA made for band gaps": {"k_mesh": "3×3×3, through Γ", "spin": "It was run without spin.", "outcome": "It gives no free carriers.", "gap_change_eV": -0.403, "conduction_edge": {"shift_eV": -0.423, "weight_kept_percent": 59, "on_the_dopant_percent": 3.7, "split_between": [{"shift_eV": -0.423, "weight_percent": 59}, {"shift_eV": 0.415, "weight_percent": 37}]}, "valence_edge": {"shift_eV": -0.02, "weight_kept_percent": 96, "on_the_dopant_percent": 0.4}}, "LAK, a meta-GGA made for gaps and bonding": {"k_mesh": "3×3×3, through Γ", "spin": "It was run without spin.", "outcome": "It adds no carriers of its own, but the cell has no gap, and so is a semimetal.", "gap_change_eV": -0.42, "conduction_edge": {"shift_eV": -0.436, "weight_kept_percent": 53, "on_the_dopant_percent": 3.5, "split_between": [{"shift_eV": -0.436, "weight_percent": 52}, {"shift_eV": 0.322, "weight_percent": 42}]}, "valence_edge": {"shift_eV": -0.015, "weight_kept_percent": 96, "on_the_dopant_percent": 0.4}, "gap_between_the_cell's_filled_and_empty_bands_at_the_k_points_run_eV": 0.0, "conduction_band_at_the_level_that_one_electron_for_each_dopant_would_reach": {"slope_over_the_undoped_band's": 0.96, "at_each_pair_of_k_points": [0.95, 0.95, 0.96], "with_only_the_seven_nearest_put_down_to_the_array": 0.95, "with_the_array's_own_slowing": 1.08, "weight_kept_percent": 87, "on_the_dopant_percent": 0.6, "mostly_in_its_shell": "p", "on_the_replaced_atom_when_undoped_percent": 0.8}, "notes": ["The conduction edge has fallen below the valence edge, so the gap is inverted."]}, "no_result": {"HSE06": "It wasn't run in this cell."}}, "run_times": ["PBEsol relaxation of a doped cell in VASP, 6 runs (64 atoms): 436 to 1,685 s each on 8 vCPUs (AMD EPYC).", "r²SCAN relaxation of a doped cell in VASP, 4 runs (64 to 128 atoms): 863 to 9,157 s each on 32 vCPUs (AMD EPYC, Intel Xeon).", "r²SCAN bands of the doped cell in VASP (128 atoms): 16,731 s on 32 vCPUs (Intel Xeon).", "r²SCAN bands of the undoped cell in VASP (128 atoms): 8,755 s on 32 vCPUs (AMD EPYC).", "TASK bands of the doped cell in VASP (128 atoms): 8,907 s on 32 vCPUs (AMD EPYC).", "TASK bands of the undoped cell in VASP (128 atoms): 7,774 s on 32 vCPUs (AMD EPYC).", "LAK bands of the doped cell in VASP (128 atoms): 7,541 s on 32 vCPUs (AMD EPYC).", "LAK bands of the undoped cell in VASP (128 atoms): 6,237 s on 32 vCPUs (AMD EPYC).", "r²SCAN stress of the doped cell in VASP (128 atoms): 9,580 s on 32 vCPUs (AMD EPYC).", "r²SCAN stress of the undoped cell in VASP (128 atoms): 7,283 s on 32 vCPUs (Intel Xeon)."]}